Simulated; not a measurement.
{"formula": "Zr8Sn", "space_group": "I4/mmm", "property": "surface energy and work function", "of": {"face": "(1 0 1)", "terminations": ["half a plane of Zr, with 3 Zr at 1.32 Å beneath it as cut", "half a plane of Zr, with Zr2Sn at 1.33 Å beneath it as cut"]}, "method": {"name": "r²SCAN on a slab", "program": "dft", "known_error": "In our r²SCAN tests, work functions were 0.2 eV too low on average and up to 0.7 (37 faces of 16 crystals), and five elements' mean surface energies within 21% of measurement; compounds' are untested."}, "notes": ["The surface stress is rough: in our test on one face of a metal, it went from 0.8 to 1.9 N/m with the mesh and the thickness.", "The cut leaves half of one plane on each side, and a face that ends in a whole plane can have very different values.", "The cut breaks 31.8 Zr–Zr (3.15 to 3.27 Å) and 8.7 Zr–Sn (3.14 to 3.23 Å) bonds per nm², for the two new faces together.", "The slab's two sides differ, so its energy and stress are their means, and any pair of numbers is in the order of the terminations.", "The slab is bare and stoichiometric. A learned potential (PET-OMat) chose its cut and starting positions, from which r²SCAN relaxed it, with its middle held. A reconstruction may have been missed, and no other thickness was tried.", "The values leave out spin–orbit coupling."], "caution": "Some of these results are doubtful; see the notes after them.", "structure": {"cell": {"a": 9.738, "c": 4.348}, "sites": [["Zr", "8h", 0.3351, 0.3351, 0], ["Zr", "8i", 0.332, 0, 0], ["Sn", "2a", 0, 0, 0]], "relaxed_in": "r²SCAN", "starting_structure": "a calculated one from the Alexandria database", "slab": {"atoms": 54, "thickness_A": 11.9, "surface_cell": {"a": 9.74, "b": 10.66, "gamma": 90.0}}}, "values": {"mean_surface_energy_J_per_m2": 1.76, "work_function_eV": [3.64, 3.65], "mean_tensile_surface_stress_averaged_over_directions_N_per_m": 1.4, "outer_atoms_move_out_from_slab_middle_A": [{"Zr": -0.29}, {"Zr": -0.27}]}, "ground_state": {"method": "r²SCAN", "program": "dft", "energy_above_hull_meV_per_atom": 33, "magnetic_order": "none"}, "notes_on_the_results": {"notes": ["Another cut of this face gives 1.75 J/m², as the mean of its two sides.", "Another cut of this face, which the learned potential puts about as low or lower, wasn't calculated to the end or failed a check."]}, "run_times": {"this_property": ["The learned potential PET-OMat, first guess at the structure, which DFT may not use (9 atoms): 9 s on 4 vCPUs (AMD EPYC).", "The learned potential PET-OMat, screening and relaxations of candidate slabs, 3 runs (at most 112 atoms): from 50 s (1 face) to 4.6 min (13 faces) on 16 vCPUs (AMD EPYC), summing to 6.8 min.", "r²SCAN relaxation in a fixed cell, 6 runs (cell with vacuum): from 39 s (27 atoms, 36 k-points, 5 steps) to 4.3 min (54 atoms, 16 k-points, 8 steps) on 16 vCPUs, summing to 11 min.", "r²SCAN single point, 11 runs: from 15 s (9 atoms, 1,088 k-points) to 5.0 min (54 atoms, 36 k-points, cell with vacuum) on 16 vCPUs, summing to 21 min.", "Together these used 10 vCPU-hours.", "These runs were for 6 cuts of its faces together."]}}